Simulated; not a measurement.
{"formula": "Ti5C3As2", "space_group": "R-3m", "property": "relaxed structure and formation energy", "method": {"name": "r²SCAN", "program": "dft", "known_error": "On compounds other than oxides and halides in our tests, it missed measured formation enthalpies by 0.06 eV per atom and volumes by 1.6% on average. Its competing phases and elements may have used one too. Put on one zero, their energies agreed within 0.13 meV per atom in nine of ten, but about one magnetic run in fifty ended in another state."}, "notes": ["A learned potential took the relaxation's first steps, and DFT finished it. No distortion of lower symmetry was looked for, except any that an order of spins or orbitals brings, so the crystal may be unstable against one.", "The hull is built from a list of measured and predicted phases of these elements, in the same method. Most of those were relaxed by a learned potential and then loosely by DFT, which in a few left the potential's cell as it was.", "In our tests the cohesive energies of 22 transition metals missed by 0.4 eV per atom on average, and a compound carries its elements' errors in proportion.", "The states at the Fermi level are averaged over about 0.1 eV.", "A label such as Ti1 counts that element's sites, in the structure's order.", "Our list of phases has no other structure of this formula, so none was compared."], "structure": {"cell": {"a": 3.171, "c": 43.411}, "sites": [["Ti", "3a", 0, 0, 0], ["Ti", "6c", 0, 0, 0.1928], ["Ti", "6c", 0, 0, 0.2793], ["C", "3b", 0, 0, 0.5], ["C", "6c", 0, 0, 0.3625], ["As", "6c", 0, 0, 0.0973]], "relaxed_in": "r²SCAN", "before_relaxation": {"source": "a calculated one, made by putting other elements into a structure from the Materials Project or the Crystallography Open Database and relaxing it with the learned potential PET-OMat", "space_group": "R-3m", "cell": {"a": 3.17, "c": 43.784}, "sites": [["Ti", "3a", 0, 0, 0], ["Ti", "6c", 0, 0, 0.1929], ["Ti", "6c", 0, 0, 0.2798], ["C", "3b", 0, 0, 0.5], ["C", "6c", 0, 0, 0.3625], ["As", "6c", 0, 0, 0.0974]]}}, "values": {"formation_energy_eV_per_atom": -1.01, "energy_above_hull_meV_per_atom": 6, "cohesive_energy_eV_per_atom": 6.21, "band_gap_eV": 0.0, "states_at_fermi_level_per_eV_per_atom": 0.6, "unenhanced_sommerfeld_coefficient_mJ_per_K2_per_mol_of_atoms": 1.4, "density_g_per_cm3": 5.6, "volume_Å3_per_atom": 12.6, "magnetic_order": "none", "dimensions_of_bonding": 3, "is_polar": false, "nearest_neighbours_Å": {"Ti–C": 2.12, "Ti–As": 2.62}, "neighbours": {"Ti1": "6 C at 2.23 Å and 12 Ti (6 at 2.98 and 6 at 3.17 Å) [TiC₆ octahedron]", "Ti2": "3 C at 2.15 Å, 3 As at 2.62 Å and 9 Ti (3 at 2.92 and 6 at 3.17 Å) [TiC₃As₃ octahedron, angles 74 to 95°]", "Ti3": "3 C at 2.12 Å, 3 As at 2.62 Å and 9 Ti (3 at 2.98 and 6 at 3.17 Å) [TiC₃As₃ octahedron, angles 74 to 97°]", "C1": "6 Ti at 2.15 Å", "C2": "6 Ti (3 at 2.12 and 3 at 2.23 Å)", "As": "6 Ti at 2.62 Å"}, "lowest_mixture_of_other_formulas": [{"formula": "Ti3C2As", "space_group": "P6_3/mmc", "share_of_atoms": 0.9, "formation_energy_eV_per_atom": -1.012, "structure_is_from": "OQMD"}, {"formula": "TiAs", "space_group": "P6_3/mmc", "share_of_atoms": 0.1, "formation_energy_eV_per_atom": -1.06, "structure_is_from": "the Materials Project"}], "energy_above_that_mixture_meV_per_atom": 6}, "notes_on_the_results": {"notes": ["Through its 6 C, Ti1 shares edges with 12 Ti, and corners with 6 Ti (Ti–C–Ti 176°). Through their 3 C and 3 As, Ti2 and Ti3 each share a face with 1 Ti, edges with 9 Ti, and corners with 9 Ti (Ti–C/As–Ti 139 to 180°).", "The formation energy is relative to ω-Ti (lower in r²SCAN than its usual form), graphite and black As (not its usual form).", "No lower state came from starting with parallel or opposed spins."]}, "run_times": {"relaxation_and_ground_state": ["The learned potential PET-MAD, first guess at the structure, which DFT may not use (10 atoms): 14 s on 4 vCPUs (AMD EPYC).", "r²SCAN single point, 11 runs (10 atoms): from 4 s (392 k-points, light settings) to 19 s (242 k-points, spin-polarised, light settings) on 4 vCPUs, summing to 2.2 min.", "r²SCAN single point (20 atoms, 196 k-points, spin-polarised, light settings): 4 s on one H100 GPU.", "r²SCAN single point (20 atoms, 200 k-points, spin-polarised, light settings): 13 s on 16 vCPUs (AMD EPYC).", "r²SCAN relaxation (10 atoms, 361 k-points, 5 steps): 6 s on 16 vCPUs (AMD EPYC).", "r²SCAN single point with band energies (10 atoms, 400 k-points, bands at 196 k-points): 14 s on 4 vCPUs (AMD EPYC).", "Together these used 16 vCPU-minutes and 4 s of an H100."]}}